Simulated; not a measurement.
{"property": "capture of carriers at a defect's level", "host": "monoclinic HfO₂", "formula": "HfO2", "space_group": "P2_1/c", "defect": "F on a site of O next to an interstitial N", "symbol": "F_O–N_i", "level": "(-1/-2)", "lies_on": "site 2 of O's 2 kinds (3 Hf at a mean 2.08 Å in the crystal)", "method": "Every value is calculated by DFT, and not measured, in our plane-wave PAW DFT code. Each is under its method's name: the screened hybrid HSE06; DD-r²SCAN, which is r²SCAN with a share of 1/ε∞ = 0.22 of unscreened exact exchange; the middle-range hybrid HISS; or plain r²SCAN, whose gap is too narrow. The cell has 144 sites, on r²SCAN's lattice, with one mean-value k-point and smooth cutoffs centred on 510 eV (HSE06 and HISS) and 570 eV (DD-r²SCAN and r²SCAN). Each charge's start came from a search of many sites, shapes and spins in r²SCAN and HSE06, on an earlier build. HSE06 relaxed those starts. To find two states that a downhill path joins, one charge's structure is then given the other charge and relaxed. Each method relaxed both states at those spins, and followed each along the line through the minima, with closed shells kept unpolarised. Lower electronic states were searched for at both minima's structures, and not at the other points. The points take a looser SCF tolerance than the default, which moved a test's energy by under 0.2 meV. Where the carrier leaves its orbital on the defect, the difference of the two curves is extended as a straight line. Levels have Kumagai and Oba's correction (Phys. Rev. B 89, 195205), and count from that method's own band edges. The ions beyond the cell are added, as a second vibration that a point charge displaces, to the relaxation energies, Huang–Rhys factors, light, barriers and cross-sections. Cross-sections follow Alkauskas, Yan and Van de Walle (Phys. Rev. B 90, 075202), on each method's anharmonic curves. All take HSE06's electron–phonon coupling with the bands within 26 meV of the edge, uncorrected for the cell's charge, and a point charge's Sommerfeld factor at HSE06's harmonic mean mass. That analysis is by our own code. There is no spin–orbit coupling, dispersion term, vibrational entropy or narrowing of the gap by vibrations.", "lab_check": {"result": "This kind missed most of the marks that were set before it was compared with measurements. Only its levels passed. The figures are HSE06's, mostly for Si, Ge and GaN, and no gate oxide or silicon nitride was checked.", "levels": "Passed in HSE06 and DD-r²SCAN, and missed in the other two. 55 of 57 were found, and missed by 0.13 eV on average (10% of the gap), and by up to 0.67. DD-r²SCAN's missed by 0.13, HISS's by 0.18 and r²SCAN's by 0.28. Differences within a host missed by 0.14 eV, which is 90% of their mean size, though those over 0.2 eV had the right sign in 93% of pairs. The only three in oxides (Ga₂O₃ and ZnO) were all about 0.4 eV too shallow (34 to 71% of their depth). HSE06's gaps of GaN and AlN are 8% too narrow, and the other hybrids' 5 to 16% too wide. Oxides' gaps may be further off.", "relaxation_energies": "Missed. 20 were too large by 0.17 eV on average (53% of the measured mean), as an offset and not a factor, and the other hybrids' were larger still. In GaN about 0.07 eV of that comes from how the measured ones are defined. Changes within a host were good to 28%, and those over 0.1 eV had the right sign in 96% of pairs. Ten phonon energies were 37% too low, largely as they leave out the ions beyond the cell.", "light": "Missed. All 16 energies were too low, by 0.45 eV on average (17%; DD-r²SCAN's missed by 12% and HISS's by 11%) and by up to 1.3 in ZnO, though changes over 0.2 eV within a host all had the right sign. Ten widths in GaN were within 11% on average, but their order was unreliable.", "cross_sections": "Missed badly. 30 of 44 got a value. The 16 that release under three times their relaxation energy were off by a median factor of 10, and by up to 10⁵. The other 14 were off by a median factor of about 6,000, and by up to 10¹⁰ or more, nearly all too low, as were all 7 at attractive centres.", "barriers": "Missed. The cross-sections' own had a value for only 11, which missed by 0.02 eV on average, or as much as their size. Of the 16 classical barriers on the curves, 8 were under 0.1 eV, and the rest were 0.12 to 2.3 eV. So a high barrier or a small cross-section here doesn't show that the real capture is slow."}, "known_error": "A random sample, of 69 levels of 25 defects, was repeated in HSE06 in a cell about twice as large, at one k-point. In gaps over 2 eV the levels moved by 0.3% of the gap on average, the relaxation energies by 1.5% of their mean and the barriers by 5% of theirs. In narrower gaps those were 1.3%, 7% and 27%, the last mostly in a few cases. Cross-sections typically moved under twofold, but at worst by over 10⁵ (in Ge). By the later, fuller set of those repeats, about one in nine distances between the minima, and one in seven Huang–Rhys factors, moved by 10% or more. Searching 26 crossings in all coordinates changed their barriers by about 20% of their mean, and lowered 5 by over 0.1 eV. In a small cell, VASP's HSE06 repeated 172 sums of the two relaxation energies to 0.3% of their mean in the wider gaps, and to 0.5% in the narrower. In one more it ended in another electronic state, and was 55% higher. A barrier that rests on an extended curve is rough. Searching 61 defects again, with three times the random moves, found a lower state at 7 of their 183 stable charges (4%).", "definitions": "Q is the mass-weighted distance along the straight line from the higher charge's minimum (x = 0) to the lower's (x = 1). A charge's relaxation energy is its energy at the other's structure above its own minimum. Its phonon energy is from the cell's curvature along Q about that minimum, and its Huang–Rhys factor counts the phonons in its relaxation. A barrier on the curves is the least classical energy at which the two states meet, with the carrier at its band's edge. Tunnelling or a crossing off the line can make a real activation energy far lower, and a repulsive centre's field adds to it. Marcus's is (released − λ)²/4λ, for the mean relaxation energy λ, where the two are within twofold. A capture is inverted if it releases more than the final charge's relaxation energy. Light's energies are vertical ones, between the level and that band's edge. They're given where they lie in the gap and both charges keep the carrier on the defect, and don't show that it glows. A width is at half height, for a Gaussian. It takes one vibration along the line for all those in the cell, and so is narrower than they would give wherever soft and stiff ones both take part. A cross-section is for direct capture by many phonons alone, into one final structure, and is the coefficient over √(3kT/m), with the density-of-states mass. It leaves out capture through excited or hydrogen-like states, other vibrations, Auger capture and light, so a real one can be far larger. The carrier is taken to be in its band, though many oxides trap holes by themselves. A host's atom between the sites, with an empty site beside it, has sometimes just swung aside by about 1 Å, with its bonds whole. A small v is a vacancy.", "notes_with_values_in_HSE06_unless_they_name_another_method": ["In this host HSE06 traps a hole with no defect, about 0.11 eV from its band's edge. So a defect binds one only by as much as its level is deeper than that.", "Some of these results are doubtful; see the notes after them."], "band_gap_eV": {"HSE06": 5.72, "DD-r²SCAN": 6.58, "HISS": 6.58, "r²SCAN": 4.59}, "level_above_valence_band_eV": {"HSE06": 3.0, "DD-r²SCAN": 3.58, "HISS": 3.72, "r²SCAN": 2.29}, "distance_between_the_minima_u½Å": {"HSE06": 6.57, "DD-r²SCAN": 4.11, "HISS": 6.61, "r²SCAN": 3.94}, "longest_move_of_an_atom_Å": {"HSE06": 0.4, "DD-r²SCAN": 0.25, "HISS": 0.39, "r²SCAN": 0.25}, "part_of_each_relaxation_energy_from_ions_beyond_the_cell_eV": 0.28, "states": [{"charge": -1, "net_spin_μB": 1, "structure_in_HSE06": "One N lies 0.62 Å from a 3-fold site of O, with 3 Hf at 2.10 to 2.16 Å, 1 F at 2.15 Å and 5 O at 2.43 to 2.71 Å. One F lies between the sites, with 1 N at 2.15 Å, 3 Hf at 2.20 to 2.57 Å and 6 O at 2.35 to 2.74 Å. Those two atoms are 2.15 Å apart.", "relaxation_energy_eV": {"HSE06": 1.87, "DD-r²SCAN": 1.49, "HISS": 2.05, "r²SCAN": 1.33}, "phonon_energy_meV": {"HSE06": 20, "DD-r²SCAN": 25, "HISS": 20, "r²SCAN": 25}, "Huang_Rhys_factor": {"HSE06": 84.0, "DD-r²SCAN": 52.0, "HISS": 90.0, "r²SCAN": 46.0}}, {"charge": -2, "net_spin_μB": 0, "structure_in_HSE06": "One N lies 0.96 Å from a 3-fold site of O, with 4 Hf at 2.07 to 2.47 Å, 1 F at 2.40 Å and 3 O at 2.48 to 2.68 Å. One F lies between the sites, with 3 Hf at 2.24 to 2.33 Å, 6 O at 2.34 to 2.78 Å and 1 N at 2.40 Å. Those two atoms are 2.40 Å apart.", "relaxation_energy_eV": {"HSE06": 1.42, "DD-r²SCAN": 1.46, "HISS": 1.51, "r²SCAN": 1.33}, "phonon_energy_meV": {"HSE06": 17, "DD-r²SCAN": 25, "HISS": 17, "r²SCAN": 24}, "Huang_Rhys_factor": {"HSE06": 71.0, "DD-r²SCAN": 51.0, "HISS": 74.0, "r²SCAN": 47.0}}], "electron_capture": {"reaction": "F_O–N_i(-1) + e⁻ → F_O–N_i(-2)", "centre": "repulsive", "energy_released_eV": {"HSE06": 2.71, "DD-r²SCAN": 3.0, "HISS": 2.85, "r²SCAN": 2.29}, "Marcus's_barrier_eV": {"HSE06": 0.17, "DD-r²SCAN": 0.39, "HISS": 0.16, "r²SCAN": 0.17}, "emitted_light_eV": {"HSE06": 1.3, "DD-r²SCAN": 1.54, "HISS": 1.34, "r²SCAN": 0.96}, "its_width_at_0_K_eV": {"HSE06": 0.45, "DD-r²SCAN": 0.53, "HISS": 0.46, "r²SCAN": 0.51}, "absorbed_light_that_frees_the_carrier_eV": {"HSE06": 4.59, "DD-r²SCAN": 4.49, "HISS": 4.9, "r²SCAN": 3.63}, "direct_multiphonon_cross_section_at_300_K_cm²": {"HSE06": 2.2e-22, "DD-r²SCAN": 5.9e-23, "HISS": 1.7e-22, "r²SCAN": 4.1e-20}, "its_range_among_the_hybrids_in_decades": 0.6, "in_HSE06": {"coupling_eV_per_u½Å": 0.0044, "coupling_taken_at": "F_O–N_i(-2)", "Sommerfeld_factor_at_300_K": 0.009, "coefficient_at_300_K_cm³_per_s": 2.1e-15, "cross_section_cm²": {"150 K": 7e-24, "450 K": 2.6e-21}, "its_activation_energy_near_300_K_eV": 0.15}}, "hole_capture": {"reaction": "F_O–N_i(-2) + h⁺ → F_O–N_i(-1)", "centre": "attractive", "energy_released_eV": {"HSE06": 3.0, "DD-r²SCAN": 3.58, "HISS": 3.72, "r²SCAN": 2.29}, "barrier_rests_on_an_extended_curve_in": "HSE06 and HISS", "Marcus's_barrier_eV": {"HSE06": 0.28, "DD-r²SCAN": 0.75, "HISS": 0.53, "r²SCAN": 0.17}, "emitted_light_eV": {"HSE06": 1.13, "DD-r²SCAN": 2.09, "HISS": 1.68, "r²SCAN": 0.96}, "its_width_at_0_K_eV": {"HSE06": 0.49, "DD-r²SCAN": 0.54, "HISS": 0.53, "r²SCAN": 0.5}, "absorbed_light_that_frees_the_carrier_eV": {"HSE06": 4.42, "DD-r²SCAN": 5.04, "HISS": 5.23, "r²SCAN": 3.62}, "doubts_on_the_cross_section": "An attractive centre often captures much faster through its hydrogen-like states.", "direct_multiphonon_cross_section_at_300_K_cm²": {"HSE06": 3e-18, "DD-r²SCAN": 2.1e-24, "HISS": 1.3e-20, "r²SCAN": 4.5e-18}, "its_range_among_the_hybrids_in_decades": 6.2, "in_HSE06": {"coupling_eV_per_u½Å": 0.0007, "coupling_taken_at": "F_O–N_i(-1)", "Sommerfeld_factor_at_300_K": 30.0, "coefficient_at_300_K_cm³_per_s": 2e-11, "cross_section_cm²": {"150 K": 7.3e-19, "450 K": 8.7e-18}, "its_activation_energy_near_300_K_eV": 0.07}}, "agreement_between_methods": {"the_level_lies": {"in the gap's upper half": "HSE06, DD-r²SCAN and HISS", "in the gap's lower half": "r²SCAN"}, "the_lower_barrier_on_the_curves_is": {"the hole's": "HSE06 and HISS", "the electron's": "DD-r²SCAN", "neither, within 0.05 eV or both too high": "r²SCAN"}, "the_electron's_capture_is": {"inverted": "HSE06, DD-r²SCAN, HISS and r²SCAN"}, "the_hole's_capture_is": {"inverted": "HSE06, DD-r²SCAN, HISS and r²SCAN"}, "range_of_λ_among_the_hybrids_as_percent_of_its_mean": 18}, "atoms_in_HSE06": {"orbital_that_takes_the_carrier": "By Löwdin's projections at x = 0.5 and one k-point, which can make like atoms differ, it has 61% on N1 (mostly p), 7% on O3 (mostly p) and 5% on F1 (mostly p), and 1% on the half of the atoms that is furthest from the defect.", "bonds_and_near_distances_that_change_most_Å_from_-1_to_-2": ["Hf5–N1 3.117 → 2.466", "O12–Hf5 2.146 → 2.415", "Hf2–F1 2.571 → 2.333", "O9–Hf2 2.326 → 2.491", "Hf1–O11 2.288 → 2.430", "O10–Hf5 2.258 → 2.400"], "columns": "atom | place at x = 0, in Å from the defect's middle | move to x = 1, in Å | moments at x = 0 and 1, in μB | Bader charges likewise", "nearest_atoms": ["N1 | -0.47 0.54 0.80 | -0.12 0.23 0.23 | 0.69 0.00 | -1.25 -1.72", "F1 | 0.47 -0.54 -0.80 | -0.14 0.00 0.03 | 0.08 0.00 | -0.79 -0.82", "Hf1 | 0.95 1.61 -0.32 | -0.12 -0.03 0.09 | 0.03 0.00 | 2.74 2.71", "Hf2 | -1.85 -0.95 0.21 | 0.11 0.13 0.03 | 0.03 0.00 | 2.73 2.72", "Hf3 | 0.56 -0.50 2.39 | -0.02 0.05 -0.01 | 0.02 0.00 | 2.72 2.69", "Hf4 | 1.38 -0.53 -2.81 | -0.03 0.02 0.02 | 0.01 0.00 | 2.79 2.78", "O1 | 0.35 1.22 -2.36 | -0.03 -0.01 0.03 | 0.00 0.00 | -1.35 -1.35", "O2 | 2.15 -2.07 -1.49 | -0.03 0.01 0.01 | 0.00 0.00 | -1.39 -1.40", "O3 | -0.68 0.91 3.20 | -0.06 -0.26 0.30 | 0.07 0.00 | -1.33 -1.34", "O4 | 2.64 0.54 -1.26 | -0.06 -0.02 0.03 | 0.00 0.00 | -1.40 -1.41", "O5 | -0.83 -2.60 -0.48 | -0.03 0.00 0.00 | 0.00 0.00 | -1.35 -1.35", "O6 | -1.12 -1.66 2.06 | 0.04 -0.01 -0.04 | 0.00 0.00 | -1.36 -1.36", "O7 | -3.05 0.59 1.40 | -0.09 -0.04 -0.03 | 0.02 0.00 | -1.40 -1.40", "O8 | 2.13 0.55 1.36 | -0.02 0.00 0.01 | 0.00 0.00 | -1.41 -1.42", "Hf5 | -2.34 2.05 2.79 | 0.25 -0.18 -0.15 | 0.01 0.00 | 2.77 2.75", "O9 | -3.06 -2.01 -1.48 | -0.02 0.00 -0.03 | 0.00 0.00 | -1.41 -1.41", "O10 | -3.46 3.10 1.14 | 0.02 -0.01 -0.06 | 0.00 0.00 | -1.41 -1.41", "O11 | 2.10 3.22 -1.47 | 0.01 0.01 -0.01 | 0.00 0.00 | -1.40 -1.40", "O12 | -3.89 3.17 3.76 | 0.04 -0.04 -0.04 | 0.00 0.00 | -1.41 -1.42"]}, "curves_in_HSE06": {"columns": "x | Q in u½Å | the cell's energy in eV above its own minimum, of F_O–N_i(-1) | of F_O–N_i(-2). Brackets mark a point that the curve leaves out, as one charge's electrons are changing their state there or before it, and a dash one that wasn't obtained.", "points": ["-1.02 | -6.71 | 2.619 | 5.595", "-0.77 | -5.06 | 1.418 | 4.029", "-0.52 | -3.43 | 0.620 | 2.815", "-0.28 | -1.81 | 0.163 | 1.890", "0.00 | 0.00 | 0.000 | 1.133", "0.25 | 1.64 | 0.118 | 0.642", "0.50 | 3.29 | 0.447 | 0.297", "0.75 | 4.93 | 0.951 | 0.080", "1.00 | 6.57 | 1.589 | 0.000", "1.34 | 8.80 | (2.425) | 0.198", "1.57 | 10.32 | – | 0.658", "1.78 | 11.72 | – | 1.469", "1.97 | 12.96 | – | 2.681"]}, "host_crystal": {"primitive_cell_Å": ["5.1136 0.0000 -0.0068", "0.0000 5.1816 0.0000", "-0.8647 0.0000 5.2237"], "supercell_matrix": [[-1, 2, -1], [1, 2, 1], [2, -1, -1]], "nearest_image_Å": 12.4, "means_over_directions_in_r²SCAN": {"optical_permittivity": 4.55, "static_permittivity": 17.6, "mean_longitudinal_optical_phonon_meV": 83}, "masses_of_one_band_and_valley_in_HSE06": {"electron": {"density_of_states": 1.6, "harmonic_mean": 1.3}, "hole": {"density_of_states": 3.1, "harmonic_mean": 2.7}}}, "notes_on_the_results": {"notes_with_values_in_HSE06_unless_they_name_another_method": ["In F_O–N_i(-1), F has left its site.", "The search for starts, in HSE06 or r²SCAN, met a state well under its own lowest F_O–N_i(-1), at this charge or another, in which the host had rearranged further or another defect had formed. That state wasn't taken as a start.", "In F_O–N_i(-1) an atom has taken another's site.", "In F_O–N_i(-2), F has left its site.", "The search for starts, in HSE06 or r²SCAN, met a state well under its own lowest F_O–N_i(-2), at this charge or another, in which the host had rearranged further or another defect had formed. That state wasn't taken as a start."]}, "run_times": ["HSE06 relaxation and search for lower electronic states in our DFT code, 3 runs (145 atoms): 34 to 63 s each on one H100.", "HSE06 in our DFT code: both charges' relaxations, the points of both curves, and the searches for lower electronic states (145 atoms): 240 s on one H100.", "HSE06 relaxation of the perfect supercell, and band edges in the primitive cell, in our DFT code (144 atoms): 19 s on one H200.", "HSE06 electron–phonon couplings with the band edges in our DFT code (145 atoms): 158 s on one H100.", "DD-r²SCAN in our DFT code: both charges' relaxations, the points of both curves, and the searches for lower electronic states (145 atoms): 343 s on one H100.", "DD-r²SCAN relaxation of the perfect supercell, and band edges in the primitive cell, in our DFT code (144 atoms): 26 s on one H200.", "HISS in our DFT code: both charges' relaxations, the points of both curves, and the searches for lower electronic states (145 atoms): 308 s on one H100.", "HISS relaxation of the perfect supercell, and band edges in the primitive cell, in our DFT code (144 atoms): 49 s on one H200.", "r²SCAN in our DFT code: both charges' relaxations, the points of both curves, and the searches for lower electronic states (145 atoms): 1,398 s on 32 vCPUs (AMD EPYC 9755).", "r²SCAN relaxation of the perfect supercell, and band edges in the primitive cell, in our DFT code (144 atoms): 21 s on 32 vCPUs (AMD EPYC)."]}